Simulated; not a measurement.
{"formula": "SrAgPaS4", "space_group": "Imma", "property": "refractive index and optical absorption", "method": {"name": "r²SCAN+rVV10 by independent particles, moved to HSE06's gap, without excitons, local fields, phonons or spin–orbit coupling", "program": "dft", "known_error": "In our tests on 54 crystals with direct gaps over 1.2 eV, it missed the refractive index measured below the gap by 3% on average, while Abbe numbers were about a quarter too high, and absorption near the edge was often only half the measured."}, "notes": ["If p, d or f levels of Pa form a band edge, spin–orbit coupling mixes them, which can brighten a weak or forbidden transition, though not one that parity forbids, and can shrink the spread between polarisations. r²SCAN+rVV10 misplaces the f levels of Pa, so the transitions from or to them are unreliable.", "The onsets share the error of HSE06's gap. In our three tests on gaps that end in an empty f level, HSE06 without spin–orbit coupling lay 0 to 1.1 eV above the measured optical gap.", "The remaining notes are on the crystal's structure and ground state.", "Few compounds of Pa have been made, so a missing competing phase is likelier than usual.", "r²SCAN+rVV10 puts Cu's and Ag's filled d levels too high, so such a compound's gap is typically 0.6 to 1.1 eV too narrow, and can close.", "With spin–orbit coupling a gap in r²SCAN+rVV10 is usually too narrow, so it needn't be nearer the real one than the gap without."], "caution": "Some of these results are doubtful; see the notes after them.", "structure": {"cell": {"a": 8.576, "b": 9.131, "c": 8.717}, "sites": [["Ag", "4a", 0, 0, 0], ["Sr", "4e", 0, 0.25, 0.6685], ["Pa", "4c", 0.25, 0.25, 0.25], ["S", "8h", 0, 0.071, 0.2969], ["S", "8i", 0.195, 0.25, 0.9615]], "relaxed_in": "r²SCAN+rVV10", "starting_structure": "a calculated one from the Alexandria database"}, "values": {"refractive_index_at_long_wavelengths": 2.58, "electronic_permittivity": 6.65, "refractive_index_at_589_nm": 3.14, "refractive_index_at_589_nm_by_polarisation": {"along a": 3.41, "along b": 2.84, "along c": 3.16}, "birefringence_at_long_wavelengths": 0.197, "birefringence_at_589_nm": 0.566, "abbe_number": null, "onset_of_direct_absorption_at_1_per_μm_eV": 2.01, "onset_above_band_gap_eV": 0.13, "onset_of_direct_absorption_at_10_per_μm_eV": 2.31, "direct_absorption_at_589_nm_per_μm": 5.0, "efficiency_of_an_ideal_solar_cell_0.5_μm_thick_by_direct_absorption_percent": 21.5}, "ground_state": {"method": "r²SCAN+rVV10", "program": "dft", "energy_above_hull_meV_per_atom": 27, "magnetic_order": "none"}, "notes_on_the_results": {"notes": ["Every transition is moved up by 0.87 eV, which makes the least direct gap 1.87 eV, as in HSE06. That is also its band gap.", "The transition across r²SCAN+rVV10's least direct gap, at Γ, is weak: its Kane energy 2|p|²/m is 0.03 eV, as a mean over polarisations (0.06 along a, 0.03 along b and 0.00 along c). That is summed over the 2 transitions within about 0.03 eV of the lowest. The first transition at that point whose mean Kane energy is 1 eV or more lies 2.99 eV higher.", "Some polarisation reaches 1 per μm at 1.99 eV, and at 2.09 eV all of them do, a spread of 0.11 eV. By axis, it is first reached at 1.99 eV along a, 2.01 eV along b and 2.09 eV along c.", "Up to 9 eV, the mean ε₂, smoothed by 0.1 eV, has peaks of 4.2 at 3.2 eV and 7.5 at 6.3 eV.", "Light of 589 nm lies above the direct gap, so the index there is the real part of a complex one, which we haven't tested and which can change fast with the wavelength. The mean index rises by 0.1525 from 656 to 486 nm, for an Abbe number of 14.1, which doesn't count, since the crystal absorbs at or near those wavelengths.", "Sunlight (AM1.5G) offers 17.7 mA/cm² above the band gap of 1.87 eV, of which a film 500 nm thick on a mirror, with no reflection at its front, absorbs 14.9. With only the radiative loss of a perfect absorber with that gap, a film's efficiency would be 21.5%.", "Spin–orbit coupling, which is left out, narrows the least direct gap by 0.22 eV, and may move the onsets by as much. The absorption at 589 nm could then be much stronger."]}, "run_times": {"this_property": ["HSE06 single point with band energies (14 atoms, 45 k-points, bands at 8 k-points): 11 min on 16 vCPUs (Intel Xeon).", "r²SCAN+rVV10 single point with independent-particle optics (14 atoms, 108 k-points, 163 bands, k·p interpolation between the k-points): 2.6 min on 4 vCPUs (Intel Xeon).", "r²SCAN+rVV10 single point with independent-particle optics (14 atoms, 108 k-points, 1 k-point for the optics, 56 empty bands): 60 s on 4 vCPUs (Intel Xeon).", "Together these used 3.3 vCPU-hours."]}}